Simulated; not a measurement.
{"step": "Ru(dmbd)(CO)3* + O* → Ru(CO)3* + CH3C(CH2)C(CH2)(CH3)O*", "covered_by": "O*, 8 in the cell, or 5.0 a nm²", "abbreviations": {"dmbd": "2,3-dimethylbutadiene, C6H10"}, "face": "Ru(0001)", "about": "Part of a network of reactions for the thermal atomic layer deposition of Ru on itself. The slab was cut from the crystal at rev-vdW-DF2's lattice (a = 2.711, c = 4.276 Å), and is 6.4 Å thick, with its lowest 50% of atoms held. In rev-vdW-DF2's tests of this slab with Cl, CO and an adatom, a finer k-mesh than the energies' moved an energy of adsorption by up to 0.01 eV (0.5%), a wider cell (where the site was the same) by 0.01 eV (0.6%), and more held layers by 0.07 eV (3.3%), where the percentages are of those energies' mean size.", "method": "Plane-wave PAW DFT in our DFT code. rev-vdW-DF2 made the structures and vibrations, from starts that learned potentials proposed, and r²SCAN+rVV10, optB88-vdW and RPBE are single points on those structures. optB88-vdW is close kin to rev-vdW-DF2, so their agreement shows little. RPBE has no dispersion, so it binds large fragments too weakly, to the slab and to each other. A star marks what is adsorbed. Energies are electronic, with no zero-point energy unless they say so. PET-MAD ran with D3 dispersion. The slab is Ru100, with its lowest 50 atoms held, in a cell of 1.59 nm² by 25 Å, with a dipole correction. Its k-mesh is 2×2 shifted for structures and 3×3 shifted for energies, which are extrapolated from a Gaussian smearing of 0.2 eV. Each energy had a search for lower electronic states. rev-vdW-DF2's also tested for a magnet, and the other methods have spin only where it found one. In a bond or a structure the slab's atoms are marked (s) and the layer's (l), and z is from the slab's highest atom under the layer alone. Atoms count as bonded within 1.22 times the sum of their covalent radii plus 0.1 Å, and hollows of different stacking aren't told apart. Wavenumbers are with the slab held still, so by the reduced mass the stretch of a bond to one of its atoms is too low, by up to about half where that atom is much the lighter. The layer is held still too, so the stretch of a heavy atom's bond to one of its light atoms can be several times too low. The layer's copies are spectators, and whatever the equation names is added to them. Every structure has that same count, which stay whole on the slab but are arranged anew, and its energy is taken against the layer alone, as its own search arranged it, which needn't be the lowest way. What is added can squeeze the spectators into the rest of a small cell, which can cost more than on a wide face at this coverage. Only a metal atom that is added, bare or in a complex, may bond to spectators, and not if one of its ligands is their like. Any other bond to one counts as another species, and so as another step. Whether such a layer would form, or last at a process's temperature, isn't tested here. Each reactant and product is at its lowest found, in a cell of its own with the whole layer. But Ru(dmbd)(CO)3* was sought by landing the free molecule, so a lower form may lie behind a barrier. A path may pass through such a form, and the values still count from the given one.", "the_layer_alone_in_rev-vdW-DF2": {"copies_by_their_bonds": {"O to 3 Ru": 8}}, "search": "The learned potential PET-MAD began 64 scans, and refined the lowest. DFT tried 2 of its lowest paths, and a lower one may exist. Moves between sites, of the spectators too, are taken to be faster than the step.", "known_errors": ["Against 15 barriers of small molecules on Ru, Rh, Ir and NiAl, derived from measurements (three are those of functionals that match molecular beams, one of them RPBE), the mean absolute error was 0.41 eV (46% of the mean size) in rev-vdW-DF2, 0.50 (55%) in r²SCAN+rVV10, 0.35 (39%) in optB88-vdW and 0.16 (18%) in RPBE. On average rev-vdW-DF2 put the 7 from the gas 0.56 eV (77%) too low, the 5 splittings on the surface 0.29 eV (31%) too low and the 3 recombinations 0.28 eV (22%) too high. In rev-vdW-DF2, 29 differences between them of over 0.2 eV (0.87 on average) were 58% off, and 86% had the right sign. So rev-vdW-DF2 missed our pass mark (0.2 eV and 25%, with differences under 50% off and 85% right in sign). RPBE met it. Trends between faces are barely tested. No measured case had a halogen, a precursor or a large ligand, or was on Mo or a silicide.", "In all 26 whole reactions that were checked against tabulated enthalpies (of metal halides, carbonyls and RuO₄), all four methods put the way from the gaseous precursor to the film too far uphill, by a mean 1.6 to 1.9 eV a molecule (47% to 57% of the mean size). Their spread doesn't show this error, and how it's shared among the steps is unknown.", "That check is of clean faces. Among spectators only two values were checked, water's binding among O on Ru and CO's barrier to burning among O on Rh (with 0.44 of a layer, against the measured 0.5), and the mean absolute error was 0.18 eV (20% of the mean size) in rev-vdW-DF2, 0.33 (37%) in r²SCAN+rVV10, 0.18 (21%) in optB88-vdW and 0.27 (30%) in RPBE. These are too few for a pass.", "A lower arrangement may exist. A fragment that is no step's reactant has seldom had such a start.", "Of 161 random states and tops on covered faces, a search twice as long from another seed found one lower by over 0.1 eV for 29 (18%), by 1.12 eV at most, and only a higher one for 25. It found one for 1 of the 2 that had none.", "In 14 random cases with no spin in the narrower cells, VASP's r²SCAN+rVV10 gave the saddles' heights over their two ends within 0.008 eV of this program's on average (1.0% of their mean size), and 0.04 eV at worst."], "outcome": "On the lowest proposed path DFT couldn't converge this step's saddle, so the barrier is only an estimate, which may be too high or too low. The top is no stationary point: DFT relaxed it with its reacting coordinates held where PET-MAD's path was highest, and with springs on any other bond within the adsorbate that was about to part. Its distances from the slab were held too, as a first relaxation slid away from that point or was otherwise unsound. ", "in_rev-vdW-DF2": {"apart": {"Ru(dmbd)(CO)3*": "Ru to 3 Ru; C to 3 Ru (×3); O to 1 Ru (×3)", "O*": "O to 3 Ru"}, "at_the_top": {"bonds_to_the_slab_Å": {"Ru1–Ru(s)": [2.58, 2.66, 2.9], "C20–Ru(s)": [1.94], "O21–Ru(s)": [2.38], "C22–Ru(s)": [2.03, 2.31, 2.51], "O23–Ru(s)": [2.23], "O24–Ru(s)": [1.99, 2.0, 2.02]}, "own_bonds_Å": {"C2–C5": 1.36, "C5–C6": 1.51, "C5–C10": 1.48, "C10–C11": 1.35, "C10–C14": 1.5, "Ru1–C18": 1.91, "C18–O19": 1.15, "Ru1–C20": 2.1, "C20–O21": 1.21, "Ru1–C22": 1.95, "C22–O23": 1.24}, "bader_charge_e": -1.34, "bader_charges_e": {"Ru1": 0.52, "C2": -0.04, "C5": 0.04, "C6": 0.03, "C10": -0.0, "C11": -0.06, "C14": 0.02, "C18": 0.89, "O19": -1.08, "C20": 0.58, "O21": -1.1, "C22": 0.5, "O23": -1.05, "O24": -0.82}, "work_function_eV": {"the_layer_alone": 5.69, "with_it": 5.36}, "wavenumbers_cm-1": "136i 45i 25i 40 48 56 73 94 98 111 115 154 174 186 192 211 236 251 262 314 321 328 341 367 378 401 406 427 440 448 457 464 468 504 514 529 675 694 720 879 895 909 961 987 998 1005 1012 1191 1284 1345 1360 1375 1392 1405 1422 1429 1449 1485 1550 1593 1597 1967 2903 2921 2960 2966 3022 3059 3067 3082 3157 3169", "to_the_nearest_spectators_Å": ["H17–O(l) 2.41", "O23–O(l) 2.47", "H13–O(l) 2.67"]}}, "notes": ["Some of the clean face's values are from a cell of another width.", "The clean face's top is no saddle."], "doubts": ["Some of these results are doubtful; see the notes after them."], "notes_on_the_results": {"doubts": ["Ru(dmbd)(CO)3* on the clean face has a ligand that touches its Ru only by another atom than the usual C, which is 2.70 Å away.", "In rev-vdW-DF2 1 of 4 starts of Ru(dmbd)(CO)3* on the clean face didn't stay as they were. The lowest of those became Ru(dmbd)(CO)2* + CO*, 0.15 eV above the given state, which may be short-lived."]}, "run_times": ["a search for a fragment's layers with the learned potential PET-MAD (137 atoms): 3,325 s on 16 vCPUs (AMD EPYC).", "anneals by molecular dynamics, and relaxations with a learned potential, and not DFT (108 atoms): 91 s on one shared H100.", "relaxations with a learned potential, and not DFT (108 atoms): 1 s on one shared H100.", "rev-vdW-DF2 relaxation of a slab in our DFT code, 4 runs (108 atoms): 76 to 169 s each on 16 vCPUs (AMD EPYC).", "rev-vdW-DF2 single point on a slab in our DFT code, with a search for lower electronic states, 4 runs (108 to 132 atoms): 48 to 1,144 s each on 16 vCPUs (AMD EPYC, Intel Xeon).", "a search for a fragment's poses with the learned potential PET-MAD (123 atoms): 978 s on 16 vCPUs (AMD EPYC).", "a search for a step's saddles with the learned potential PET-MAD, 2 runs (124 to 132 atoms): 4,534 to 6,577 s each on 16 vCPUs (AMD EPYC, Intel Xeon).", "a search for a fragment's poses among spectators with the learned potential PET-MAD (131 atoms): 1,073 s on 16 vCPUs (AMD EPYC).", "rev-vdW-DF2 search for a saddle and its ends in our DFT code, with the learned potential PET-MAD choosing the steps (132 atoms): 23,933 s on 16 vCPUs (Intel Xeon).", "r²SCAN+rVV10 single point on a slab in our DFT code, with a search for lower electronic states, 2 runs (108 to 132 atoms): 403 to 1,047 s each on 16 vCPUs (AMD EPYC, Intel Xeon).", "optB88-vdW single point on a slab in our DFT code, with a search for lower electronic states, 2 runs (108 to 132 atoms): 111 to 125 s each on 16 vCPUs (AMD EPYC).", "RPBE single point on a slab in our DFT code, with a search for lower electronic states, 2 runs (108 to 132 atoms): 74 to 141 s each on 16 vCPUs (AMD EPYC, Intel Xeon).", "rev-vdW-DF2 relaxation of a held top in our DFT code, with the learned potential PET-MAD choosing the steps (132 atoms): 119 s on 16 vCPUs (AMD EPYC).", "rev-vdW-DF2 force constants of an adsorbate by finite differences in our DFT code, 4 runs (132 atoms): 1,220 to 1,895 s each on 16 vCPUs (AMD EPYC)."]}